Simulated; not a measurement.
{"formula": "Tl2Hg3S4", "space_group": "C2/c", "property": "the gap in a hybrid whose exact exchange follows the crystal's screening at every distance", "method": {"name": "a range-separated dielectric-dependent hybrid, starting from the crystal as relaxed in r²SCAN+rVV10", "program": "dft", "run_in": "DD-RSH-CAM with spin–orbit coupling", "in_general": "DD-RSH-CAM (Chen et al., 2018, Phys. Rev. Materials 2, 073803) has full exact exchange at short range, and at long range a share 1/ε∞, by r²SCAN. Elements beyond Ni bring spin–orbit coupling, except beside some lanthanides. Zero-point motion is omitted. On 37 semiconductors without O or Cu, at measured cells, its mean error was 0.16 eV, and plain HSE06's 0.22. Many oxides' gaps are 0.5 to 1 eV too wide. The DFT code gives the permittivity, the screening and the levels. Our own scripts fit the range, and find the band edges, taking levels between the k-mesh's points from a like hybrid of shorter range."}, "structure": {"cell": {"a": 11.538, "b": 6.734, "c": 12.999, "beta": 114.91}, "sites": [["Tl", "8f", 0.1744, 0.0786, 0.0499], ["Hg", "4e", 0, 0.125, 0.25], ["Hg", "8f", 0.059, 0.3869, 0.6527], ["S", "8f", 0.0888, 0.3516, 0.4265], ["S", "8f", 0.1804, 0.1117, 0.7556]], "relaxed_in": "r²SCAN+rVV10", "starting_structure": "a measured one from the Crystallography Open Database"}, "values": {"band_gap_by_DD-RSH-CAM_in_eV": 2.37, "excess_of_the_least_direct_gap_over_the_band_gap_by_DD-RSH-CAM_in_eV": 0.02, "electronic_permittivity_by_r²SCAN": 8.32, "inverse_range_of_the_screening_in_Å⁻¹": 1.23}, "notes_on_the_results": {"notes": ["The DFT code calculated the crystal as relaxed in r²SCAN+rVV10, with no atom moved, and made its orbitals self-consistent in the dielectric-dependent hybrid DD-RSH-CAM. Here its share of exact exchange falls from 100% at short range to 12.0% at long range, and the rest is PBE's. The share is half way down when two electrons are 0.39 Å apart.", "The share at long range is the inverse of the electronic permittivity, which by perturbation theory in r²SCAN is 8.32, the mean of the principal values 7.71, 8.07 and 9.19.", "The inverse range, μ = 1.23 Å⁻¹, is fitted to the screening, as calculated at 1920 wavevectors in the random-phase approximation on r²SCAN's bands.", "Band gap in DD-RSH-CAM, with spin–orbit coupling: 2.37 eV, indirect, from a point near k = (0.73, 0.4, −0.24) to the zone-boundary point k = (0.5, 0.5, 0). At their nearest, the two edges' k-points lie 0.17 Å⁻¹ apart. The least direct gap is 2.39 eV, at the zone-boundary point k = (0.5, 0.5, 0). Without the coupling the band gap is 2.46 eV. The change that the coupling makes was found on a coarser k-mesh. Here k is in the reciprocal axes of the conventional cell."]}, "run_times": {"this_calculation": ["r²SCAN DFPT permittivity and Born charges with their ground state (18 atoms, 32 k-points, further k-points of its own for the field's response): 72 s on 16 vCPUs (AMD EPYC).", "RPA@r²SCAN dielectric matrix at one q-point with its ground state (18 atoms, 3 k-points, 1,911 empty bands, 150 eV screening cutoff): 63 s on 16 vCPUs (AMD EPYC).", "DD-RSH-CAM single point, 2 runs (18 atoms): 2.5 min (24 k-points) and 2.8 min (15 k-points) on 16 vCPUs.", "DD-RSH-CAM's screened stand-in single point with band energies, 2 runs (18 atoms): 7.7 min (24 k-points, bands at 4 k-points) and 10 min (15 k-points, bands at 7 k-points) on 16 vCPUs.", "r²SCAN+SOC single point with band energies (18 atoms, 15 k-points, with a search for the band edges over many further k-points): 51 s on 16 vCPUs (Intel Xeon).", "DD-RSH-CAM+SOC single point (18 atoms, 15 k-points): 9.7 min on 32 vCPUs (Intel Xeon).", "DD-RSH-CAM's screened stand-in+SOC single point with band energies (18 atoms, 15 k-points, bands at 2 k-points): 10 min on 32 vCPUs (Intel Xeon).", "Together these used 18 vCPU-hours."]}}